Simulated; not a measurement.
{"formula": "NbIr4Al5", "space_group": "P4/mmm", "property": "electric field gradients and quadrupole couplings", "method": {"name": "r²SCAN", "program": "dft", "known_error": "These runs use's own PAW data, which differ from the ground state's."}, "notes": ["The gradients are for atoms at rest. Vzz is the tensor's principal value of largest size. A coupling is the size of eQVzz/h, for the isotope's tabulated quadrupole moment Q (Stone, IAEA, INDC(NDS)-0833, 2021). A site's number counts its element's sites in the structure's order.", "Spin–orbit coupling is left out, which can move the gradients at and beside Ir. In our tests it moved some heavy elements' by next to nothing, and Bi's in Bi₂Se₃ by over half."], "caution": "Some of these results are doubtful; see the notes after them.", "values": {"sites": {"Nb": {"Vzz_1e21_V_per_m2": 7.12, "asymmetry": 0.0, "isotope": "93Nb", "quadrupole_coupling_size_MHz": 55.1, "highest_NQR_line_MHz": 9.19}, "Ir1": {"Vzz_1e21_V_per_m2": 5.75, "asymmetry": 0.0, "Vzz_axis": "along c", "isotope": "191Ir", "quadrupole_coupling_size_MHz": 113, "highest_NQR_line_MHz": 56.7}, "Ir2": {"Vzz_1e21_V_per_m2": 5.7, "asymmetry": 0.0, "Vzz_axis": "along c", "isotope": "191Ir", "quadrupole_coupling_size_MHz": 112, "highest_NQR_line_MHz": 56.2}, "Al1": {"Vzz_1e21_V_per_m2": -0.01}, "Al2": {"Vzz_1e21_V_per_m2": -1.34, "asymmetry": 0.0, "isotope": "27Al", "quadrupole_coupling_size_MHz": 4.75, "highest_NQR_line_MHz": 1.43}, "Al3": {"Vzz_1e21_V_per_m2": -0.06, "asymmetry": 0.0, "isotope": "27Al", "quadrupole_coupling_size_MHz": 0.226, "highest_NQR_line_MHz": 0.068}}}, "structure": {"cell": {"a": 2.964, "c": 15.995}, "sites": [["Nb", "1a", 0, 0, 0], ["Ir", "2g", 0, 0, 0.2153], ["Ir", "2g", 0, 0, 0.4056], ["Al", "1d", 0.5, 0.5, 0.5], ["Al", "2h", 0.5, 0.5, 0.1206], ["Al", "2h", 0.5, 0.5, 0.3098]], "relaxed_in": "r²SCAN", "starting_structure": "a calculated one from the Alexandria database"}, "ground_state": {"method": "r²SCAN", "program": "dft", "energy_above_hull_meV_per_atom": 28, "magnetic_order": "none"}, "notes_on_the_results": {"notes": ["By Löwdin's projections in the DFT code, Ir1's d orbitals hold 8.19 electrons, and dxy + dx²−y² − (dxz + dyz)/2 − dz² is −0.04, with z along the axis of Vzz; Ir2's d orbitals hold 8.19 electrons, and dxy + dx²−y² − (dxz + dyz)/2 − dz² is −0.01, with z along the axis of Vzz. These counts move charge from anions to cations, so they compare only between sites with like neighbours, and to about 0.03 electron. A positive imbalance makes Vzz more positive, but uneven p orbitals, which aren't counted, often outweigh it.", "The gradient at Ir1 and Ir2 is less sure than the known error says.", "At Nb, Al1, Al2 and Al3, a coarser mesh of k-points may change the gradient by up to a quarter, or by 0.04 × 10²¹ V/m² where it is small.", "At Al1 the asymmetry comes out as 0.00, and 27Al's coupling and highest NQR line as 0.019 and 0.006 MHz. Only Vzz is given as a value, and it shows only that the gradient is near zero, since in a metal so small a one may be mostly the k-mesh's noise."]}, "run_times": {"this_property": ["r²SCAN single point with electric field gradients (10 atoms, 2,904 k-points): 84 s on 4 vCPUs (Intel Xeon).", "r²SCAN single point with electric field gradients on a coarser k-mesh as a check (10 atoms, 1,350 k-points): 40 s on 4 vCPUs (Intel Xeon).", "r²SCAN single point (10 atoms, 676 k-points): 19 s on 4 vCPUs (AMD EPYC).", "Together these used 9.5 vCPU-minutes."]}}